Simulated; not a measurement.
{"formula": "TaCr", "space_group": "P6_3/mmc", "property": "magnetic ground state among collinear orders", "method": {"name": "r²SCAN", "program": "dft", "known_error": "On metals of V to Ni other than oxides and halides in our tests, it told rightly whether a magnet has a net moment or is an antiferromagnet in 82 of 96, made strong magnets' net moments 14% too large on average, and gave moments to 13 of 22 that have no magnetic order. Its competing phases and elements may have used any of our builds. Put on one zero, their energies agreed within 0.13 meV per atom in nine of ten, but about one magnetic run in fifty ended in another state."}, "notes": ["The moments are spins alone, and a site's is that within a sphere whose radius is about 0.4 of its atom's shortest bond.", "The values with spin–orbit coupling rest on a further run, with no atom moved and the spins started along c. All the others leave it out.", "r²SCAN puts the magnetic metals Cr, Fe and Co too low in energy beside many of their compounds, so one that has been made can seem unstable, most of all where that element is among its competing phases.", "Plain r²SCAN's moments in the antiferromagnetic metals that we tested were about right where the measured ones are large, but 1 to 2 μB too high where those are about 2 μB or less. Plain r²SCAN also gives moments, small or large, to many metals that have no magnetic order."], "caution": "Some of these results are doubtful; see the notes after them.", "structure": {"cell": {"a": 5.003, "c": 8.351}, "sites": [["Ta", "2a", 0, 0, 0], ["Ta", "4f", "1/3", "2/3", 0.0636], ["Cr", "6h", 0.825, 0.65, 0.25]], "relaxed_in": "r²SCAN", "starting_structure": "a calculated one from the Open Quantum Materials Database"}, "values": {"magnetic_order": "antiferromagnetic", "kind_of_order_is_decided_in_this_method": true, "net_moment_μB_per_formula_unit": 0.0, "site_moments_μB": {"Cr": [1.17, -1.17, 0.0]}, "with_spin_orbit": {"sizes_of_spin_moments_μB": {"Cr": {"from": 0.0, "to": 1.17}}}, "without_it_on_the_same_k_points": {"sizes_of_spin_moments_μB": {"Cr": {"from": 0.0, "to": 1.19}}}, "list_of_orders": [{"order": "the ground state's order (spins opposed in all of the Cr–Cr pairs at 2.36 Å, none at 4.32 Å and none at 4.44 Å)", "energy_meV_per_magnetic_atom": -10.7}, {"order": "spins opposed in 2/3 of the Cr–Cr pairs at 2.36 Å, 2/3 at 4.32 Å and 1/3 at 4.44 Å", "energy_meV_per_magnetic_atom": -5.5}, {"order": "spins opposed in all of the Cr–Cr pairs at 2.36 Å, all at 4.32 Å and none at 4.44 Å (0.9 μB on only 2/3 of the Cr)", "energy_meV_per_magnetic_atom": -5.3}, {"order": "spins opposed in 2/3 of the Cr–Cr pairs at 2.36 Å, 2/3 at 4.32 Å and 2/3 at 4.44 Å (0.4 to 0.8 μB on Cr)", "energy_meV_per_magnetic_atom": -1.8}, {"order": "no moments", "energy_meV_per_magnetic_atom": 0}]}, "ground_state": {"method": "r²SCAN", "program": "dft", "energy_above_hull_meV_per_atom": 116}, "notes_on_the_results": {"notes": ["By their coarse meshes of k-points, the list's energies can be several meV off.", "Another structure of this formula, one from OQMD in space group P6_3/mmc too but with its atoms arranged differently, lies 12 meV per atom below the crystal.", "Spins are opposed in all of the Cr–Cr pairs at 2.38 Å and in all at 2.63 Å. The spins form alternating (110) layers, 2.5 Å apart.", "This is the lowest state found from 21 collinear starts. The list's distances and energies, per magnetic atom, are from rougher runs with fewer k-points, on the structure relaxed from parallel spins. With the two compared states relaxed and with the full k-points, this state lies 11.9 meV per magnetic atom below the state without moments. The list leaves out further states, from −1.5 up. The atoms that count as magnetic here are 2/3 of the Cr."]}}